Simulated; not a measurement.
{"film": "amorphous In–Ga–Zn oxide (In:Ga:Zn = 1:3:6)", "defect": "an oxygen vacancy", "method": "Plane-wave PAW DFT in VASP 6.6.1, with the potentials In_d, Ga_d_GW, Zn, O and H, at 450 eV, in a periodic amorphous cell of about 72 metal atoms, made self-consistent at the one k-point (¼, ¼, ¼). Each run begins with a rough one in PBEsol, which in a charged cell gives a BRMIX warning, as it starts from neutral atoms. Every run is a single point at a structure that r²SCAN relaxed in our DFT code, in a cell that a learned potential had quenched. A defect's structure is a minimum from a search about one site. It needn't be the lowest there, nor its charge the stable one. The cell has one defect for about 100 O, and a uniform background cancels any charge. Its O are matched to the perfect film's by the least movement, which also names any vacant site, and a distance from the defect is from the nearest of that site and its H. r²SCAN and LAK are meta-GGAs, and HSE06 is a screened hybrid. A quadrupole coupling, as NMR sees it, is C_Q = eQV_zz/h, where V_zz is the largest principal value in size of the electric field gradient at the nucleus, with the atoms at rest and no spin. η is that tensor's asymmetry, from 0 to 1, and near 1 the sign of C_Q means little. Q is 2.85783 for ²H, −25.58 for ¹⁷O, 772 for ¹¹⁵In, 107 for ⁷¹Ga and 122 for ⁶⁷Zn, in mb (Pyykkö, Mol. Phys. 116, 1328, 2018), the last good to 8%. The cores are frozen, so their polarisation is left out. The atoms described are any H, any hydroxyl's O, the nearest metal to any H on metal and, where electrons are trapped, the nearby metal or pair of metals whose spheres gain most s electrons in r²SCAN. Beside an H, those must also match the metals that hold the electrons in our DFT code. If that leaves no O or no metal, the most changed one is added, which is that within 4 Å whose 1s level the defect moves most, up or down. In, Ga and Zn count as bonded to O within 2.65, 2.35 and 2.5 Å, and to H within 2.45, 2.2 and 2.25, and H to O within 1.3.", "film's_making": "The film is modelled by 8 cubic, periodic and stoichiometric cells of 154 atoms, with no surface and no hydrogen of their own. A learned potential cooled each from a melt, at 10 K/ps from 1,900 to 700 K, at no pressure. r²SCAN relaxed the cells to zero pressure, though a cube keeps a shear stress of about 1 GPa, and aged them: it put a vacancy (neutral, and +2) or a proton at each O, or a hydride beside each metal atom, relaxed, undid that and relaxed again, and kept any form that was over 0.04 eV lower with no O–O or metal–metal bond. A wider search can still find lower ones. A sputtered or ALD film isn't made so, and its structure may differ.", "known_errors": "Against PySCF's r²SCAN with all electrons in 11 small molecules, the gradients at In, Ga and Zn were on average 10 to 12% too small with the usual potentials, and 2 to 4% with semicore ones, which free the next s and p shells. With either they were about 4% too small at O, and 3% too large at H. In four cells of amorphous InGaZnO₄, semicore potentials raised In's by 10%, Ga's by 9% and Zn's by 4%. No value here is corrected for that. In five defects' cells with the usual potentials, a cutoff of 600 eV or four k-points moved an element's in r²SCAN by under 1% on average. No larger cell was tried, and no second code has repeated a film.", "lab_check": "Against seven measured couplings of Zn, Ga and O in crystalline oxides and hydroxides, r²SCAN's median miss was 20%, which misses our bar of 15%, LAK's 20% and HSE06's 18%. r²SCAN's were 20 to 26% too small at three Ga, 43% at the one Zn, and up to 17% too large at three O. With semicore potentials, which we tried afterwards, its median miss was 18%. We found none at In or H, or in a film.", "series": "Quadrupole couplings: oxygen vacancies in amorphous In–Ga–Zn oxide (In:Ga:Zn = 1:3:6)", "cell": {"name": "cell 2, site 124", "atoms_with_no_defect": "In7 Ga21 Zn42 O84", "side_Å": 12.38, "film's_density_g/cm³": 5.44}, "charge": "0", "metals_about_the_vacant_site_in_the_perfect_film": "GaZn3", "atoms_within_4_Å_of_the_defect_or_described_below,_by_their_numbers_in_this_cell,_xyz_in_Å": "the vacant site: 0.00 0.00 0.00; Zn 51: 1.83 0.66 0.76; Zn 41: -0.42 -1.53 1.39; O 138: -1.28 -0.90 -1.64; O 92: 0.83 -2.22 -0.02; Zn 52: -1.57 1.07 -1.61; O 132: 0.85 2.24 1.07; O 121: 0.64 -0.40 2.52; Ga 23: 0.37 -1.87 -1.82; O 117: -2.48 -0.62 1.37; O 112: 1.42 -0.58 -2.55; O 106: -2.21 2.03 -0.05; Ga 25: 1.51 1.21 -2.36; Zn 49: -2.61 -1.58 -0.44; O 122: 2.54 1.61 -0.86; O 149: -0.10 2.01 -2.43; Ga 18: -2.56 1.21 1.55; O 115: -1.38 1.70 2.87; O 82: 3.32 -0.26 1.54; Zn 33: -0.72 0.19 3.83; Ga 16: 2.41 -0.69 3.10", "nuclei": [{"nucleus": "¹⁷O of atom 92", "is": "the most changed O within 4 Å", "neighbours_(and_how_many_O_each_metal_has)": "Ga at 1.90 Å (3 O), Ga at 1.90 Å (4 O), Zn at 2.01 Å (4 O)", "from_the_defect_Å": 2.37, "in_the_perfect_film": "Ga at 1.79 Å (4 O), Ga at 1.82 Å (4 O), Zn at 2.34 Å (5 O)", "moved_from_there_Å": 0.38, "in_the_perfect_film_in_r²SCAN": {"C_Q_MHz": 4.74, "η": 0.87}, "C_Q_MHz": {"r²SCAN": 5.12, "LAK": 4.79, "HSE06": 5.34}, "η": {"r²SCAN": 0.46, "LAK": 0.49, "HSE06": 0.45}}, {"nucleus": "⁷¹Ga of atom 23", "is": "a metal with a share of the trapped electrons", "neighbours": "O at 1.82, 1.90 and 1.92 Å; nearest metal Ga at 2.36 Å", "from_the_defect_Å": 2.64, "in_the_perfect_film": "O at 1.79, 1.79, 1.85 and 1.93 Å; nearest metal Zn at 2.84 Å", "moved_from_there_Å": 0.73, "s_electrons_gained_in_r²SCAN": 0.08, "in_the_perfect_film_in_r²SCAN": {"C_Q_MHz": 25.6, "η": 0.93}, "C_Q_MHz": {"r²SCAN": -21.5, "LAK": -23.0, "HSE06": -22.7}, "η": {"r²SCAN": 0.98, "LAK": 0.92, "HSE06": 0.97}}], "other_atoms_within_4_Å": {"columns": "the atom (and its neighbours), its distance from the defect in Å, C_Q in MHz in the perfect film in r²SCAN, the same here in r²SCAN, LAK and HSE06, and η here in r²SCAN", "rows": ["Zn 51 (4 O) 2.09 -19.6 40.7 41.5 41.3 0.76", "Zn 41 (4 O, was 5 O) 2.11 -25.7 22.6 23.0 22.9 0.59", "O 138 (InGaZn2) 2.26 2.24 -0.53 0.50 0.59 0.99", "Zn 52 (4 O, was 5 O) 2.49 15.1 27.4 27.9 27.7 0.08", "O 132 (GaZn2, was GaZn3) 2.62 -1.72 2.87 2.61 3.00 0.27", "O 121 (GaZn3) 2.63 2.91 4.35 4.14 4.47 0.54", "O 117 (GaZn3) 2.89 3.34 3.65 3.51 3.78 0.84", "O 112 (Ga2Zn) 2.97 5.11 4.30 3.94 4.54 0.66", "O 106 (Ga2Zn) 3.00 4.78 5.20 4.84 5.40 0.21", "Ga 25 (4 O) 3.05 22.7 23.8 23.8 24.8 0.42", "Zn 49 (4 O) 3.08 25.3 24.0 24.2 24.2 0.55", "O 122 (Ga2Zn2) 3.13 2.87 2.09 1.93 2.20 0.28", "O 149 (GaZn2) 3.16 5.57 5.78 5.36 5.99 0.45", "Ga 18 (4 O) 3.23 13.7 14.4 14.5 15.1 0.32", "O 115 (GaZn3) 3.61 2.44 2.79 2.62 2.93 0.42", "O 82 (GaZn3) 3.67 -2.57 2.81 2.67 2.94 0.73", "Zn 33 (4 O) 3.90 18.0 -16.0 16.2 -16.6 1.00", "Ga 16 (4 O) 3.98 -12.0 -14.8 -14.8 -15.4 0.60"]}, "run_times": ["r²SCAN ground state, with core levels and field gradients, in VASP, 2 runs (153 to 154 atoms): 357 to 499 s each on 16 vCPUs (Intel Xeon).", "LAK ground state, with core levels and field gradients, in VASP (153 atoms): 561 s on 16 vCPUs (Intel Xeon).", "HSE06 ground state, with core levels and field gradients, in VASP (153 atoms): 2,588 s on 16 vCPUs (AMD EPYC)."]}